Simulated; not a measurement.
{"material": "amorphous Nb₅₄Hf₄₆ oxide", "nominal_atomic_percent": {"Hf": 14.07, "Nb": 16.51, "O": 69.42}, "how_its_cells_were_made": "The learned potential PET-MAD-S 1.6 cooled 6 melts of about 99 atoms (starting temperature 3900 to 4400 K) at 85 to 97 K/ps, with its pressure corrected to DFT's, to 45% of their starting temperature, and then to 300 K in a few ps. VASP, in r²SCAN+rVV10 without spin, then relaxed each glass's atoms and volume at 0 K. Springs kept the hot anions from pairing. So fast a quench leaves more disorder than a real glass has, and the composition may really crystallise or unmix.", "cells": 6, "density": {"method": "The volume that VASP's r²SCAN+rVV10 gave after the learned potential's quench.", "known_error": "It was 4% from the measured density (root mean square) in 45 oxide glasses and dense films.", "g_per_cm3": 6.35}, "thermal_conductivity": {"method": "Calculated by the harmonic theory of Allen and Feldman, in r²SCAN+rVV10 without spin, by our plane-wave PAW DFT code. That relaxed each cell's atoms again at its volume, to 0.003 eV/Å, and found its force constants by perturbation theory, at 500 eV and Γ. They were interpolated to 4×4×4 wavevectors, with the long-ranged forces of the Born charges. A mode's diffusivity sums its couplings to the others by the heat flux, and we gave that sum's delta function a Gaussian's standard deviation of 1.1 to 1.2 meV, which is four spacings of the lower half of the modes. The modes have Bose–Einstein statistics, and the structure is frozen at every temperature. Anharmonicity, the long free paths of sound waves, any electrons' heat and a film's interfaces are left out.", "known_error": "It usually reads low, and it failed its check on films. For about 55 bulk oxide glasses at room temperature, it gave a median 0.8 of the measured value, and 0.65 to 1.1 for eight in ten. About a quarter of those were measured as diffusivities, which we multiplied by our own heat capacities. For 19 oxide and nitride films the median was 0.8 too, but that range was 0.5 to 1.6, and it predicted the changes between one laboratory's films no better than assuming none. In–Zn and In–Ga–Zn oxides read 0.45 to 0.75, and no oxide of Hf or Zr could be checked. Other temperatures are nearly unchecked, and the cold values can be much lower still, as Si₃N₄'s was at 100 K.", "numerical_tests": "In tests on three to fourteen oxide cells each, other k-points, a higher cutoff or HSE06 moved the value at 300 K by under 2%. Twice the atoms moved Al₂O₃'s by 2%, and SiO₂'s by −1 ± 8%. VASP's force constants, with our own sum, agreed within 3% in two cells.", "cautions": ["Some of these results are doubtful; see the notes after them."], "at_300_k_w_per_m_k": 0.743, "its_standard_error_over_the_cells": 0.04, "by_cell_at_300_k_w_per_m_k": {"1": 0.681, "2": 0.874, "3": 0.689, "4": 0.838, "5": 0.681, "6": 0.694}, "thermal_diffusivity_at_300_k_mm2_per_s": 0.324, "by_temperature_w_per_m_k": {"100 K": 0.364, "150 K": 0.503, "200 K": 0.608, "250 K": 0.685, "300 K": 0.743, "400 K": 0.817, "500 K": 0.86, "600 K": 0.886}, "notes_on_the_results": {"cautions": ["In cell 4, the Bragg reflections are near or over our limit for a glass, so there may be some crystalline order.", "In cells 3 and 4, some interpolated modes away from Γ are imaginary, and are left out."]}}, "minimum_thermal_conductivity": {"method": "Cahill and Pohl's formula, for comparison, with the speeds of sound from Voigt's averages of VASP's r²SCAN+rVV10 elastic constants. For those a learned potential proposed how the ions follow a strain.", "known_error": "For about 75 oxides and nitrides, the value at 300 K was a median 1.0 times the measured one, and 0.7 to 1.6 for eight in ten. Such cells' Young's moduli average about a fifth under the measured ones, so the speeds are probably a tenth low.", "longitudinal_and_transverse_speeds_km_per_s": [4.63, 2.51], "at_300_k_w_per_m_k": 0.87, "at_high_temperature_w_per_m_k": 0.95}, "thermodynamics": {"method": "Our harmonic sums over the same r²SCAN+rVV10 modes of our DFT code, at constant volume.", "known_error": "They weren't checked against measurements. They leave out anharmonicity, expansion, the glass transition and the configurational entropy.", "heat_capacity_j_per_g_k": {"100 K": 0.15, "150 K": 0.224, "200 K": 0.283, "250 K": 0.327, "300 K": 0.36, "400 K": 0.403, "500 K": 0.428, "600 K": 0.443}, "vibrational_entropy_at_300_k_j_per_k_and_mole_of_atoms": 19.7, "zero_point_energy_mev_per_atom": 70.5}, "vibrations": {"method": "Our sums over the same harmonic r²SCAN+rVV10 modes and Allen–Feldman diffusivities of our DFT code, with the cells pooled. A participation ratio is 1 where all atoms share a mode's energy equally.", "known_error": "They weren't checked against measurements. In four cells of various glasses, VASP's wavenumbers agreed within about 5 cm⁻¹ (root mean square). So small a cell describes the lowest band poorly, and overstates a localised mode's participation ratio.", "columns": ["per cent of the modes", "their mean diffusivity in mm²/s", "per cent of the conductivity at 300 K", "their mean participation ratio at Γ", "per cent of the infrared intensity at Γ, by the Born charges of every cell"], "by_wavenumber_per_cm": {"0 to 50": [1.9, 0.832, 6.5, 0.24, 0.1], "50 to 100": [7.6, 0.463, 14.3, 0.25, 0.7], "100 to 150": [8.8, 0.375, 13.3, 0.31, 1.7], "150 to 200": [9.0, 0.325, 11.5, 0.39, 3.2], "200 to 250": [8.7, 0.29, 9.5, 0.4, 4.6], "250 to 300": [8.0, 0.278, 8.0, 0.39, 8.0], "300 to 350": [7.3, 0.281, 6.9, 0.38, 8.5], "350 to 400": [6.8, 0.265, 5.7, 0.36, 8.8], "400 to 450": [6.8, 0.254, 5.2, 0.33, 10.0], "450 to 500": [6.0, 0.255, 4.2, 0.3, 8.5], "500 to 550": [5.3, 0.248, 3.3, 0.26, 9.5], "550 to 600": [4.3, 0.27, 2.7, 0.24, 8.2], "600 to 650": [4.7, 0.278, 2.7, 0.23, 9.4], "650 to 700": [3.7, 0.303, 2.1, 0.25, 6.5], "700 to 750": [2.6, 0.317, 1.4, 0.25, 5.0], "750 to 800": [2.2, 0.325, 1.0, 0.23, 2.2], "800 to 850": [2.6, 0.277, 0.9, 0.19, 1.8], "850 to 900": [2.1, 0.22, 0.5, 0.14, 2.1], "900 to 950": [1.3, 0.164, 0.2, 0.09, 1.0], "950 to 1000": [0.4, 0.074, 0.0, 0.08, 0.1]}}, "dielectric_response": {"method": "Perturbation theory in r²SCAN+rVV10 by our DFT code, on a shifted 2×2×2 mesh, with the ions' part from the harmonic modes at Γ. One soft mode can dominate that part in a cell, so these are medians over every cell.", "known_error": "These weren't themselves checked against measurements. In 356 oxide cells both constants were a median 2% above those of a method in VASP, whose static constant erred by about 25% against measured oxides. That one was 1.6 to 1.8 times too high for five of nine films with much La or Zr, and only 0.4 to 0.6 of the four highest measured constants, those of Nb₂O₅, SrTa₂O₆, LaLuO₃ and a bismuth borate.", "electronic_dielectric_constant": 4.33, "static_dielectric_constant": 18.1, "mean_born_charges_e": {"Hf": 5.24, "Nb": 5.86, "O": -2.45}}, "run_times": ["r²SCAN+rVV10 relaxation, perturbation theory with a field and Allen–Feldman sums in our DFT code, 6 runs (98 to 102 atoms): 625 to 848 s each on 16 vCPUs (AMD EPYC)."]}